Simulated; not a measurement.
{"formula": "Co2RhIrSe8", "space_group": "P2/m", "property": "band gap", "method": {"name": "HSE06, without phonons or spin–orbit coupling", "program": "dft", "known_error": "In our tests HSE06 left no gap in two magnets that are measured to have one of about 1 eV or more."}, "notes": ["The calculation keeps the crystal's symmetry, so it could miss a gap that needs orbitals or charges to order, or atoms to pair.", "Spin–orbit coupling, which is left out, can open a gap in a partly filled 4d or 5d shell.", "The remaining notes are on the crystal's structure and ground state.", "Without a U, r²SCAN can turn an insulating sulfide or selenide with moments into a metal, as r²SCAN did GaV₄S₈ in our tests, though most such metals had no gap in HSE06 either.", "r²SCAN can give a metal moments that are too large, or that the real one lacks, and can choose the wrong order."], "caution": "The crystal's structure or ground state is in some doubt; see the notes after the results.", "values": {"band_gap_eV": 0.0}, "structure": {"cell": {"a": 4.917, "b": 7.532, "c": 6.005, "beta": 90.08}, "sites": [["Co", "2i", 0, 0.2506, 0], ["Rh", "1g", 0.5, 0, 0.5], ["Ir", "1h", 0.5, 0.5, 0.5], ["Se", "2m", 0.2945, 0, 0.8814], ["Se", "2n", 0.2938, 0.5, 0.8803], ["Se", "4o", 0.2037, 0.2506, 0.3725]], "relaxed_in": "r²SCAN", "starting_structure": "a calculated one from the Alexandria database"}, "ground_state": {"method": "r²SCAN", "program": "dft", "energy_above_hull_meV_per_atom": 26, "band_gap_eV": 0.0, "band_gap_with_spin_orbit_eV": 0.0, "magnetic_order": "ferromagnetic", "kind_of_order_is_decided_in_this_method": false}, "notes_on_the_results": {"notes": ["It isn't counted as a half-metal in HSE06: the minority spin has a gap of 1.28 eV, but the Fermi level lies at or beyond its upper edge.", "The remaining notes are on the crystal's structure and ground state.", "The magnetic order is undecided, since the lowest states are too close to rank with confidence."]}, "run_times": {"this_property": ["HSE06 single point with band energies, 2 runs (12 atoms, 84 k-points, bands at 18 k-points, spin-polarised): 2.0 to 2.2 min each on 16 vCPUs (AMD EPYC).", "PBEsol+U single point, 6 runs (12 atoms, 12 k-points, spin-polarised): 9 to 31 s each on 4 vCPUs (AMD EPYC), summing to 78 s.", "PBEsol+U search for the lowest filling of the orbitals (12 atoms, 12 k-points, spin-polarised, light settings): 47 s on 4 vCPUs (AMD EPYC).", "Together these used 76 vCPU-minutes."]}}